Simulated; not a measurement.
{"formula": "BaSrTa2O7", "space_group": "Immm", "property": "vacancy", "of": {"defect": "Ba vacancy", "ends_as": "Sr on Ba's site, 4.8 Å from a vacancy of Sr", "charge": 0}, "method": {"name": "r²SCAN supercell, relaxed in a fixed cell", "program": "dft", "known_error": "In 25 pure metals the vacancy's energy was 0.3 eV from the measured one on average and up to 1.1 eV off, and five vacancies other than O's in compounds with a gap were 0.2 to 1.1 eV too low; no alloy or metallic compound was checked, and of magnetic compounds only two oxides, whose O vacancies were 0.3 and 0.9 eV too high."}, "notes": ["It is in a supercell of 88 atoms that repeats every 11.1 Å.", "In the compound the chemical potential of Ba is at most its element's, and wherever it is lower, the vacancy costs less by as much.", "Only the neutral defect was calculated, though in a crystal with a gap a charged one may cost less.", "The values leave out spin–orbit coupling.", "The remaining notes are on the crystal's structure and ground state.", "The gap in r²SCAN is typically 20 to 30% too narrow, by our tests."], "caution": "Some of these results are doubtful; see the notes after them.", "structure": {"cell": {"a": 3.993, "b": 7.838, "c": 20.294}, "sites": [["Ba", "4i", 0, 0, 0.2378], ["Sr", "2a", 0, 0, 0], ["Sr", "2d", 0.5, 0, 0.5], ["Ta", "8l", 0, 0.2519, 0.3972], ["O", "4h", 0, 0.2129, 0.5], ["O", "4i", 0, 0, 0.3877], ["O", "4j", 0.5, 0, 0.0795], ["O", "8l", 0, 0.2464, 0.0924], ["O", "8l", 0, 0.2964, 0.3072]], "relaxed_in": "r²SCAN", "starting_structure": "a measured one from the Crystallography Open Database"}, "values": {"formation_energy_with_its_atom_put_in_its_element_eV": 9.86, "the_same_with_no_atom_moved_eV": 11.32, "element_as": "bcc Ba (space group Im-3m)", "change_of_net_moment_muB": null}, "ground_state": {"method": "r²SCAN", "program": "dft", "energy_above_hull_meV_per_atom": 0, "magnetic_order": "none"}, "notes_on_the_results": {"notes": ["Relaxing moves the nearest atoms: 7 O by between 0.10 Å inwards and 0.06 Å outwards. One Sr atom moves into the empty site and leaves its own, so the defect is an antisite, 4.8 Å from a vacancy of Sr. The distances that shorten by 0.4 Å or more, to under 3.6 Å, are 4 O–Sr from 4.67 to 2.62 Å, 2 O–Sr from 6.65 to 2.62 Å and 1 O–Sr from 7.87 to 3.10 Å.", "It has no moment. A state with 2.0 μB lies 0.08 eV lower in this cell. It was set aside, since it lies higher once each has its estimated correction for band filling. That estimate is rough for such a vacancy, so its moment is unsure. The crystal's gap in r²SCAN is 2.74 eV, and the vacancy leaves 2.0 holes in the valence band or near it. Electrons or holes crowd the band of so small a cell, and an estimate of that, 0.35 eV, has been taken off the energy. Even so, the vacancy's energy can lie 0.5 eV from a lone one's.", "Many real oxides, nitrides and halides trap a hole on one or two anions beside a cation's vacancy, and a functional without exact exchange tends to spread it. So such a vacancy's empty levels may lie much deeper in the gap, and nothing here shows that it is a shallow acceptor.", "A learned potential (PET-OMat) gave DFT its first guess. It also pushed the atoms around this vacancy to look for other minima, and the lowest that it reached in that way led DFT to a higher form. Four further starting structures for DFT had a new bond between two of the vacancy's anions. Those gave no clearly lower form. The potential also relaxed nearby atoms of other elements into the empty site. Only its lowest result was a further starting structure for DFT, with one Sr moved in from 4.8 Å away. That led to the lowest form. No run began with a new bond between the anions around the site that the Sr left, which might lower the form with the moved Sr. A form with the site still empty could persist behind a barrier, which wasn't calculated. Such a search can miss a still lower form. Also relaxed: the same site from its first guess, 0.38 eV higher (its largest move is O's 0.17 Å); the same site from a starting structure with bonded anions, 0.68 eV higher (its largest move is O's 0.95 Å and its shortest new contact is O–O at 1.45 Å); the same site from a pushed guess, 0.69 eV higher (its largest move is Ba's 2.19 Å and its shortest new contact is Ba–O at 2.93 Å); the same site from a starting structure with bonded anions, 0.85 eV higher; the same site from a starting structure with bonded anions, 1.26 eV higher. Part of that comparison is only on the relaxation's coarser k-points."]}, "run_times": {"this_property": ["The learned potential PET-OMat, relaxations of a supercell with a vacancy (87 atoms, 1 defect position): 1.8 min on 16 vCPUs (AMD EPYC).", "r²SCAN relaxation in a fixed cell, 8 runs (87 atoms, 8 k-points): from 41 s (5 steps) to 2.2 min (spin-polarised, 7 steps) on 16 vCPUs (AMD EPYC), summing to 9.8 min.", "r²SCAN single point, 14 runs (87 atoms): from 39 s (8 k-points, spin-polarised) to 71 s (18 k-points) on 16 vCPUs (AMD EPYC), summing to 13 min.", "r²SCAN single point, 2 runs (22 atoms): 9 s (32 k-points) and 16 s (72 k-points) on 4 vCPUs (AMD EPYC).", "r²SCAN relaxation in a fixed cell, 3 runs (8 k-points): from 29 s (87 atoms, 5 steps) to 2.6 min (88 atoms, 6 steps) on 16 vCPUs (Intel Xeon), summing to 4.5 min.", "r²SCAN single point, 5 runs (87 atoms): from 3.5 min to 11 min (both of those: 8 k-points, spin-polarised) on 4 vCPUs (Intel Xeon), summing to 34 min.", "Together these used 10 vCPU-hours.", "Its runs, timed or not, include those on the perfect crystal, but not any shared ones behind its element's energy.", "Besides those, the learned potential PET-OMat, relaxations with an atom of another element moved into the empty site: 10 min on 16 vCPUs (Intel Xeon), for 64 vacancies at once."]}}